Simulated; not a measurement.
{"formula": "Zr2O", "space_group": "P-3m1", "property": "optical response and colour of a metal", "method": {"name": "r²SCAN", "program": "dft", "known_error": "In our tests on 21 metals, its reflectance near 633 nm missed the measured one by 4 percentage points in the median, but by 19 to 28 in copper, TiN and AuAl₂, and in an earlier test by 38 in VN."}, "notes": ["The spectrum is that of independent particles, without local fields or spin–orbit coupling. The free electrons' damping isn't calculated, but taken as 0.1 eV. The transitions between bands are smeared by 0.1 eV, and their lifetimes, which would smooth peaks and dips, are left out.", "A reflectance is a flat surface's at normal incidence, and the colour is that of its mirror reflection in daylight. They and ε are means over polarisations. The film is free-standing and has that mean ε, and the sunlight is AM1.5G. The sphere is far smaller than the wavelength, and a value for a range is a mean over photon energy.", "The lowest plasmon is taken as the first energy at which ε₁ rises through zero with an ε₂ under 2, or under 5 if that zero is sharp. The strongest peak of energy loss can lie far higher."], "values": {"unscreened_plasma_energy_of_free_electrons_eV": 4.26, "least_unscreened_plasma_energy_over_polarisations_eV": 3.44, "polarisation_of_plasmon_and_onset": "along c", "lowest_plasmon_eV": 7.53, "interband_onset_eV": null, "reflectance_percent": {"450 nm": 48, "550 nm": 51, "633 nm": 54, "650 nm": 54}, "permittivity_at_633_nm": {"ε1": 2.0, "ε2": 18}, "interband_ε2": {"0.5 eV": 16, "0.75 eV": 22, "1 eV": 20, "1.25 eV": 20, "1.5 eV": 22, "2 eV": 18, "3 eV": 11, "5 eV": 7.6}, "colour_CIELAB": {"L*": 77, "a*": 1, "b*": 5, "C*": 5}, "sunlight_absorbed_by_an_opaque_piece_percent": 47, "daylight_through_a_10_nm_film_percent": 28, "width_of_hyperbolic_range_eV": 0.0, "absorption_of_a_small_sphere_in_water_um2_per_um3": {"400 to 700 nm": 18, "700 to 1350 nm": 4.8}, "mean_interband_ε2_from_800_to_2500_nm": 20}, "structure": {"cell": {"a": 3.275, "c": 5.195}, "sites": [["Zr", "2d", "1/3", "2/3", 0.2584], ["O", "1a", 0, 0, 0]], "relaxed_in": "r²SCAN", "starting_structure": "a calculated one from the Alexandria database"}, "ground_state": {"method": "r²SCAN", "program": "dft", "energy_above_hull_meV_per_atom": 73, "magnetic_order": "none"}, "notes_on_the_results": {"notes": ["The free electrons' plasma energy is 4.26 eV (3.4 across c and 5.5 along c). The plasmon is given for light polarised along c, where the crystal conducts best. That polarisation's ε₁ first rises through zero at 3.08 eV, but with an ε₂ of 6.3 that is too damped to count as a plasmon. The lowest zero that is sharp, or has little loss, is the plasmon at 7.53 eV. By axis, the lowest plasmons are: none under 8 eV (a zero at 0.64 eV is too damped) across c and 7.53 eV (a zero at 3.08 eV is too damped) along c.", "Up to 8 eV, the mean ε₂ of the transitions between bands has a local peak of 22 at 1.5 eV. For light polarised along c, the ε₂ of the transitions between bands is already over 1 at 0.3 eV, the lowest energy that is looked at, so no onset is given. A clear window, in which it stays under 1 just above the plasmon, is looked for only where the plasmon lies under 5 eV.", "At 633 nm, by axis, ε is 7.7 + 20i across c and −9.3 + 15i along c. Depending on the polarisation, it reflects 49% across c and 64% along c, a contrast of 15 points.", "The absorption of a small sphere of it in water has no strong, clear peak between 0.5 and 5 eV, but rises to 66 μm² per μm³ by 5 eV. The sphere's plasmon needs ε₁ near −3.5 and a small ε₂.", "From 0.65 eV to 3.08 eV, ε₁ is negative for one polarisation and positive for another, and that is the widest of several such stretches. But to count as hyperbolic it has to be larger in size than ε₂ in both, and no such range is 0.05 eV wide. Within that stretch it comes nearest at 0.99 eV, where ε is 9.6 + 17i across c and −19 + 33i along c.", "The remaining notes are on the crystal's structure and ground state.", "The crystal lies 73 meV per atom above another structure of this formula, one from OQMD in space group P-31m."]}, "run_times": {"this_property": ["r²SCAN single point with independent-particle optics (3 atoms, 1,521 k-points, 42 bands, k·p interpolation between the k-points): 32 s on 4 vCPUs (Intel Xeon)."]}}